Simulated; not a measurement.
{"formula": "Ca2Cd2Sb3", "space_group": "C2/m", "property": "orbital make-up of the electronic states", "method": {"name": "r²SCAN+rVV10, with Löwdin's projections of the states", "program": "our DFT code", "known_error": "In our tests on 61 crystals, our DFT code and VASP agreed within 0.05 eV on a centre and 1 point on a share nine times in ten, but another choice of orbitals often changes a share by 10 to 60% of itself, and typically moves a centre by 0.1 eV, or by 0.3 for an early metal's d and 0.7 for a metal's p."}, "notes": ["Our DFT code projects the states on free atoms' orbitals, made orthogonal by Löwdin's method, and our own script averages over energy, so counts and shares are approximate.", "A shell's centre is the mean energy of the middle 80% of its filled states, over all its element's atoms, and its marks are the means around their 10% and 90% points. Its count includes its share of the bonds, so a formally empty shell has one too.", "In our tests against measurement (in arXiv:1505.05245 and arXiv:2007.11150), r²SCAN put the d states of Zn and Cd 1.6 to 3.2 eV too high.", "Energies are from the valence-band top, and states are counted down to −17 eV. A shell may have gaps between its marks, so its centre is a mean and needn't be a level. Weight in a distant band can pull a mark far out, and the centre too.", "The shares of the highest filled and the lowest empty state are means over any states that are degenerate with them. Those within 0.3 eV can differ, since a flatter band nearby can outweigh that state.", "The rest of the states lies in shells that aren't named, such as most elements' outer s, or in no orbital, as between the atoms. Most metals' empty p shells aren't projected on, so their neighbours' counts and shares take in part of that weight.", "The empty d shell of Ca is projected on for the shares, and not for the counts.", "The d shell of Ca is wide enough to take in part of the neighbours' states, so its weight in the filled states can be too high.", "These states are calculated without spin–orbit coupling, which would split Sb 5p.", "The remaining notes are on the crystal's structure and ground state.", "Without spin–orbit coupling, a narrow gap in r²SCAN+rVV10 of a compound of Sb, Te, Hg or Tl can be too wide as well as too narrow."], "structure": {"cell": {"a": 16.829, "b": 4.637, "c": 12.615, "beta": 125.92}, "sites": [["Ca", "4i", 0.1024, 0, 0.4493], ["Ca", "4i", 0.2351, 0, 0.8266], ["Cd", "4i", 0.0866, 0, 0.16], ["Cd", "4i", 0.4508, 0, 0.1866], ["Sb", "4i", 0.1329, 0, 0.9765], ["Sb", "4i", 0.3365, 0, 0.6735], ["Sb", "4i", 0.4066, 0, 0.376]], "relaxed_in": "r²SCAN+rVV10", "starting_structure": "a calculated one from the Alexandria database"}, "values": {"filled_shells": {"Cd 4d": {"electrons_per_atom": 10.0, "centre_eV": -9.33, "lower_mark_eV": -9.9, "upper_mark_eV": -8.8}, "Sb 5s": {"electrons_per_atom": 1.8, "centre_eV": -9.45, "lower_mark_eV": -10.7, "upper_mark_eV": -6.2}, "Sb 5p": {"electrons_per_atom": 4.6, "centre_eV": -2.48, "lower_mark_eV": -4.9, "upper_mark_eV": -1.0}}, "shares_within_0.3_eV_of_the_valence_band_top_percent": {"Sb 5p": 85, "Ca 3d": 9, "Cd 4d": 2, "the rest": 4}, "shares_within_0.3_eV_of_the_conduction_band_bottom_percent": {"Sb 5p": 40, "Ca 3d": 33, "Sb 5s": 7, "the rest": 20}, "shares_of_the_highest_filled_state_percent": {"Sb 5p": 91, "Ca 3d": 5, "Cd 4d": 2, "the rest": 3}, "shares_of_the_lowest_empty_state_percent": {"Ca 3d": 30, "Sb 5p": 28, "Sb 5s": 13, "Cd 4d": 1, "the rest": 28}}, "ground_state": {"method": "r²SCAN+rVV10", "program": "our DFT code", "energy_above_hull_meV_per_atom": 9, "magnetic_order": "none"}, "run_times": {"this_property": ["Our DFT code, r²SCAN+rVV10 single point with density of states, 2 runs (14 atoms, 7×7×7 k-mesh, 13×13×13 k-mesh for the density of states): 4.0 to 5.3 min each on 16 vCPUs (Intel Xeon).", "Of these, the runs added for the analysis of the shells (methods run: r²SCAN+rVV10) used 64 vCPU-minutes.", "Of these, the runs added for the analysis of the band edges (methods run: r²SCAN+rVV10) used 85 vCPU-minutes.", "A calculation may also rest on runs that weren't added for it."]}}